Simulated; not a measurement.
{"formula": "FeP4", "space_group": "C2/c", "property": "band gap under pressure", "method": {"name": "r²SCAN, from cells of slightly less and more volume with the shape and atoms relaxed, at 0 K", "program": "dft", "known_error": "In our tests of r²SCAN on nine mostly stiff crystals without moments, the gap's dE/d ln V was on average 1.0 eV from the measured one and its dE/dP 7 meV per GPa, though a soft crystal's error per GPa can be many times that."}, "notes": ["The remaining notes are on the crystal's structure and ground state.", "The gap in r²SCAN is typically 20 to 30% too narrow, by our tests."], "caution": "Some of these results are doubtful; see the notes after them.", "structure": {"cell": {"a": 5.044, "b": 10.38, "c": 11.067, "beta": 91.23}, "sites": [["Fe", "4c", 0.25, 0.25, 0], ["Fe", "4e", 0, 0.576, 0.25], ["P", "8f", 0.0395, 0.407, 0.5498], ["P", "8f", 0.0605, 0.1032, 0.5241], ["P", "8f", 0.2009, 0.0721, 0.7161], ["P", "8f", 0.201, 0.2326, 0.2075]], "relaxed_in": "r²SCAN", "starting_structure": "a measured one from the Crystallography Open Database"}, "values": {"gap_slope_with_pressure_meV_per_GPa": 2.4, "gap_slope_with_log_volume_eV": -0.36, "least_direct_gap_slope_with_log_volume_eV": -0.21, "hydrostatic_bulk_modulus_GPa": 146}, "ground_state": {"method": "r²SCAN", "program": "dft", "energy_above_hull_meV_per_atom": 0, "band_gap_eV": 1.1, "magnetic_order": "none"}, "notes_on_the_results": {"notes": ["With 2% less and more volume (steps of 0.02 in ln V), and the shape and atoms relaxed, the pressure changes by +3.06 and −2.79 GPa, which is a bulk modulus of 146 GPa. Each 1% of volume changes a by 0.30%, b by 0.34% and c by 0.36%, and the angles too.", "The r²SCAN gap changes by +6 meV when squeezed and by −8 meV when stretched, so dE/d ln V is −0.36 eV and dE/dP is 2.4 meV per GPa.", "The least direct gap changes by +3 meV when squeezed and by −5 meV when stretched, so its dE/d ln V is −0.21 eV and its dE/dP is 1.5 meV per GPa.", "A slope of under 1 eV in the volume is within the method's error, so even its sign is unsure."]}, "run_times": {"this_property": ["r²SCAN relaxation in a fixed cell, 7 runs (20 atoms, 128 k-points): from 13 s (2 steps) to 26 s (4 steps) on 16 vCPUs (AMD EPYC), summing to 2.1 min.", "r²SCAN single point with band energies, 3 runs (20 atoms, bands at 39 k-points): from 7 s (40 k-points) to 8 s (30 k-points) on 16 vCPUs (AMD EPYC), summing to 22 s.", "Together these used 40 vCPU-minutes."]}}